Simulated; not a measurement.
{"formula": "NaNbO(SeO3)2", "space_group": "Cmc2_1", "property": "Bader charges", "method": {"name": "r²SCAN+rVV10, with Bader's analysis of the density", "program": "our DFT code", "known_error": "In our tests on over 100 crystals, our DFT code's and VASP's mean charges of an element differed by 0.01 e in the median, and by about 0.3 e at most, in perchlorates, where our DFT code's match a calculation with all the electrons."}, "notes": ["A Bader charge is not an oxidation state: in a salt it's usually smaller, and in an alloy it also counts how the atoms share the space.", "Our own script averages the atoms' charges, and gives any maximum of the density on a bond between two like atoms of a non-metal or metalloid to those atoms.", "The remaining notes are on the crystal's structure and ground state.", "In a wide-gap oxide of Ti, V, Nb, Ta, Mo or W, the gap in r²SCAN+rVV10 is typically 0 to 15% below the measured edge of absorption, by our tests."], "values": {"mean_charges_e": {"Na": 0.9, "Nb": 2.9, "Se": 2.14, "O": -1.16}, "mean_basin_volumes_Å3": {"Na": 9.1, "Nb": 9.0, "Se": 13.5, "O": 15.1}}, "structure": {"cell": {"a": 10.868, "b": 7.574, "c": 7.326}, "sites": [["Na", "4a", 0, 0.0304, 0], ["Nb", "4a", 0, 0.4871, 0.466], ["Se", "8b", 0.2069, 0.2259, 0.7377], ["O", "4a", 0, 0.411, 0.2301], ["O", "8b", 0.1281, 0.3268, 0.9189], ["O", "8b", 0.1293, 0.3225, 0.5526], ["O", "8b", 0.1406, 0.03, 0.7416]], "relaxed_in": "r²SCAN+rVV10", "starting_structure": "a calculated one from the Materials Project"}, "ground_state": {"method": "r²SCAN+rVV10", "program": "our DFT code", "energy_above_hull_meV_per_atom": 0, "magnetic_order": "none"}, "run_times": {"this_property": ["Our DFT code, r²SCAN+rVV10 single point with Bader charges (22 atoms, 128 k-points): 19 s on 16 vCPUs (AMD EPYC)."]}}